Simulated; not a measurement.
{"formula": "HgCd2SeS2", "space_group": "Cmc2_1", "property": "surface energy and band edges", "of": {"face": "(3 1 0)", "termination": "HgCd2SeS2, with HgCd2SeS2 at 1.21 Å beneath it as cut"}, "method": {"name": "r²SCAN+rVV10 on a slab, with HSE06 for the band edges that are marked so", "program": "dft", "known_error": "In our tests on ten faces, ionisation energies were on average 0.4 eV off in HSE06 and 0.8 in r²SCAN, and up to 1.1 and 1.7 too low (MgO), and seven faces' affinities 0.3 and 0.4 eV off on average, and up to 0.9 and 1.2; the surface energy is untested."}, "notes": ["The band edges are the crystal's own, and leave out the face's states in the gap.", "The cut breaks 2.3 Cd–S (2.53 Å), 2.3 Cd–Se (2.64 Å) and 2.3 Hg–S (2.56 Å) bonds per nm², for the two new faces together.", "The slab is bare and stoichiometric. A learned potential (PET-OMat) chose its cut and starting positions, from which r²SCAN+rVV10 relaxed it, with its middle held. A reconstruction may have been missed.", "The values leave out spin–orbit coupling.", "The remaining notes are on the crystal's structure and ground state.", "Without spin–orbit coupling, a narrow gap in r²SCAN+rVV10 of a compound of Sb, Te, Hg or Tl can be too wide as well as too narrow."], "values": {"surface_energy_J_per_m2": 0.43, "ionisation_energy_eV": 6.07, "electron_affinity_eV": 5.25, "ionisation_energy_hse06_eV": 6.39, "electron_affinity_hse06_eV": 5.0, "gap_at_face_eV": 0.7, "filled_surface_states_above_valence_top_eV": 0.11, "tensile_surface_stress_averaged_over_directions_N_per_m": 0.1, "outer_atoms_move_out_from_slab_middle_A": {"Cd": -0.61, "S": 0.16, "Se": 0.26, "Hg": -0.62}}, "structure": {"cell": {"a": 12.623, "b": 7.278, "c": 6.87}, "sites": [["Hg", "4a", 0, 0.1774, 0], ["Cd", "8b", 0.1722, 0.3383, 0.4831], ["Se", "4a", 0, 0.1718, 0.6115], ["S", "8b", 0.1696, 0.3363, 0.114]], "relaxed_in": "r²SCAN+rVV10", "starting_structure": "a calculated one from the Alexandria database", "slab": {"atoms": 60, "thickness_A": 18.2, "surface_cell": {"a": 6.87, "b": 12.61, "gamma": 90.0}}}, "ground_state": {"method": "r²SCAN+rVV10", "program": "dft", "energy_above_hull_meV_per_atom": 29, "magnetic_order": "none"}, "run_times": {"this_property": ["The learned potential PET-OMat, first guess at the structure, which DFT may not use (12 atoms): 9 s on 4 vCPUs (AMD EPYC).", "The learned potential PET-OMat, screening and relaxations of candidate slabs, 3 runs (at most 128 atoms): from 46 s (1 face) to 7.8 min (12 faces) on 16 vCPUs, summing to 9.9 min.", "r²SCAN+rVV10 single point, 8 runs (cell with vacuum): from 27 s (36 atoms, 6 k-points) to 1.7 min (60 atoms, 15 k-points) on 16 vCPUs, summing to 6.5 min.", "r²SCAN+rVV10 single point, 5 runs: from 55 s (24 atoms, 9 k-points, cell with vacuum) to 76 s (12 atoms, 150 k-points) on 4 vCPUs (AMD EPYC), summing to 5.3 min.", "r²SCAN+rVV10 relaxation in a fixed cell, 6 runs (cell with vacuum): from 39 s (24 atoms, 16 k-points, 4 steps) to 2.8 min (60 atoms, 8 k-points, 6 steps) on 16 vCPUs (AMD EPYC), summing to 7.9 min.", "r²SCAN+rVV10 single point with band energies, 3 runs (cell with vacuum): from 77 s (36 atoms, 20 k-points, bands at 16 k-points) to 3.0 min (60 atoms, 15 k-points, bands at 14 k-points) on 16 vCPUs (AMD EPYC), summing to 5.6 min.", "r²SCAN+rVV10 single point with band energies, 2 runs (12 atoms, bands at 1 k-point): 22 s (60 k-points) and 35 s (64 k-points) on 4 vCPUs (AMD EPYC).", "HSE06 single point (12 atoms, 60 k-points): 36 s on 16 vCPUs (AMD EPYC).", "HSE06 single point, 3 runs (cell with vacuum): from 11 min (24 atoms, 9 k-points) to 19 min (36 atoms, 6 k-points) on 16 vCPUs (AMD EPYC), summing to 40 min.", "Together these used 19 vCPU-hours.", "These runs were for 3 cuts of its faces together."]}}